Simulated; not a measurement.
{"formula": "SrPdPtBi2", "space_group": "P2_1/m", "property": "Bader charges", "method": {"name": "r²SCAN+rVV10, with Bader's analysis of the density", "program": "our DFT code", "known_error": "In our tests on over 100 crystals, our DFT code's and VASP's mean charges of an element differed by 0.01 e in the median, and by about 0.3 e at most, in perchlorates, where our DFT code's match a calculation with all the electrons."}, "notes": ["Sites are numbered by element in the order of the structure's list, and are given only where an element's atoms differ by 0.05 e or more.", "A Bader charge is not an oxidation state: in a salt it's usually smaller, and in an alloy it also counts how the atoms share the space.", "Our own script averages the atoms' charges, and gives any maximum of the density on a bond between two like atoms of a non-metal or metalloid to those atoms.", "Electrons between the atoms, as in an electride, count as an atom's unless the density has a maximum there.", "The values leave out spin–orbit coupling."], "caution": "The crystal's structure or ground state is in some doubt; see the notes after the results.", "values": {"mean_charges_e": {"Sr": 1.44, "Pd": -0.72, "Pt": -0.95, "Bi": 0.12}, "charges_of_unlike_sites_e": {"Bi1": 0.28, "Bi2": -0.05}, "mean_basin_volumes_Å3": {"Sr": 20.2, "Pd": 24.4, "Pt": 25.5, "Bi": 27.8}}, "structure": {"cell": {"a": 5.03, "b": 4.746, "c": 10.549, "beta": 93.39}, "sites": [["Sr", "2e", 0.2345, 0.25, 0.2398], ["Pd", "2e", 0.2623, 0.25, 0.6284], ["Pt", "2e", 0.8287, 0.25, 0.9982], ["Bi", "2e", 0.3138, 0.25, 0.885], ["Bi", "2e", 0.751, 0.25, 0.5059]], "relaxed_in": "r²SCAN+rVV10", "starting_structure": "a calculated one, made by putting other elements into a structure from the Materials Project or the Crystallography Open Database and relaxing it with the learned potential PET-OMat"}, "ground_state": {"method": "r²SCAN+rVV10", "program": "our DFT code", "energy_above_hull_meV_per_atom": 22, "magnetic_order": "none"}, "notes_on_the_results": {"notes": ["The remaining notes are on the crystal's structure and ground state.", "Another structure of this formula, one from OQMD in space group P2_1/m too but with its atoms arranged differently, lies 14 meV per atom below the crystal."]}, "run_times": {"this_property": ["Our DFT code, r²SCAN+rVV10 single point with Bader charges (10 atoms, 360 k-points): 22 s on 16 vCPUs (AMD EPYC)."]}}